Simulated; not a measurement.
{"formula": "Ca2Ag3Ge2", "space_group": "C2/m", "property": "electric field gradients and quadrupole couplings", "method": {"name": "r²SCAN", "program": "dft", "known_error": "In our tests on 74 crystals, 83 quadrupole couplings of various elements lay typically 10% from the measured ones, and within 25% four times in five, though small ones can be far off."}, "notes": ["The gradients are for atoms at rest. Vzz is the tensor's principal value of largest size. A coupling is the size of eQVzz/h, for the isotope's tabulated quadrupole moment Q (Stone, IAEA, INDC(NDS)-0833, 2021). A site's number counts its element's sites in the structure's order."], "caution": "Some of these results are doubtful; see the notes after them.", "values": {"sites": {"Ca": {"Vzz_1e21_V_per_m2": 1.07, "asymmetry": 0.33, "Vzz_axis": "at 86° to its shortest bond (to Ge)", "isotope": "43Ca", "quadrupole_coupling_size_MHz": 1.06, "highest_NQR_line_MHz": 0.225}, "Ag1": {"Vzz_1e21_V_per_m2": 11.9, "asymmetry": 0.15}, "Ag2": {"Vzz_1e21_V_per_m2": -3.43, "asymmetry": 0.46}, "Ge": {"Vzz_1e21_V_per_m2": 8.93, "asymmetry": 0.96, "isotope": "73Ge", "quadrupole_coupling_size_MHz": 42.3, "highest_NQR_line_MHz": 6.5}}}, "structure": {"cell": {"a": 10.491, "b": 4.335, "c": 7.146, "beta": 114.12}, "sites": [["Ca", "4i", 0.3579, 0, 0.236], ["Ag", "2a", 0, 0, 0], ["Ag", "4i", 0.1145, 0, 0.4348], ["Ge", "4i", 0.3563, 0, 0.7945]], "relaxed_in": "r²SCAN", "starting_structure": "a calculated one from the Alexandria database"}, "ground_state": {"method": "r²SCAN", "program": "dft", "energy_above_hull_meV_per_atom": 106, "magnetic_order": "none"}, "notes_on_the_results": {"notes": ["At Ag1, Ag2 and Ge, a coarser mesh of k-points may change the gradient by up to a quarter, or by 0.04 × 10²¹ V/m² where it is small.", "Where the asymmetry is near 1, Vzz's sign and axis say little."]}, "run_times": {"this_property": ["r²SCAN single point with electric field gradients, 2 runs (7 atoms): 12 s (1,323 k-points) and 26 s (2,800 k-points) on 16 vCPUs (AMD EPYC)."]}}